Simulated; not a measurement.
{"material": "amorphous Al₀.₅Dy₀.₅O₁.₀₉N₀.₂₇ on 4H-SiC", "family": "amorphous insulators on GaN and silicon carbide", "design": {"channel": "4H-SiC", "host": "Al", "guest": "Dy", "share": 0.5, "nitrogen": 0.2}, "what": "one cell of amorphous Al₀.₅Dy₀.₅O₁.₀₉N₀.₂₇", "formula": "Al23Dy23N12O51", "method": "Quenched from the melt with the learned potential PET-MAD, which also gave the vibrations, and relaxed with its cell in r²SCAN (our DFT code). The gap with vibrations is from one snapshot, so its difference from the gap at rest is noisy. A gap is at Γ. It passes over one filled level for every 20 anions, and up to as many empty ones that are spread over fewer than ten atoms. The optical permittivity is from r²SCAN in VASP.", "check_against_measurements": {"summary": "Barriers for holes were compared with 18 photoemission values from three groups, mostly of simple oxides on GaN. A change of insulator within one group's values was 0.63 eV off, against 1.03 eV for predicting no change, but among the metal oxides alone it was hardly better than predicting no change. Barriers for electrons failed the same check (1.6 eV off, no better than no change), and oxynitrides, the interface's own dipole and the other properties are unchecked.", "properties": {"barrier for holes": {"bar": "missed, with an error in a change of 0.63 eV, where 0.5 was allowed and predicting no change gives 1.03", "least_change_taken_as_resolved": "0.65 eV"}}, "failed": {"barrier for electrons": "an error in a change of 1.63 eV, against a bar of 0.50 and 1.60 for predicting no change"}}, "known_limit": "Against 12 measured cases on GaN and SiC, ten of this method's conduction edges were within about 0.8 eV, as often high as low. MgO's was about 3 eV too low, and that of an oxide of Al and Ti 1.5 eV too high. So a change in the barrier for electrons between insulators was no better than predicting none. Where our DFT code holds a lanthanide's 4f shell in the core, it uses pslibrary's PAW files with an added f projector. That projector was set by agreement with VASP, so a repeat in VASP isn't wholly independent.", "caveats": ["The learned potential treated Dy as Y. DFT has Dy with its 4f shell in the core, so the edges leave out any 4f levels.", "By our own rule, a cell is partly crystallised if its cations' strongest Bragg peak is over half a perfect crystal's. Glassy ones have 0.15 to 0.4 of it, and some lie between.", "The hybrid's gaps of these glasses can miss those of real films by about 2 eV either way. Silica's is 9.9 eV against a measured 8.9 (Afanas'ev and Stesmans, 2000), and MgO's barriers on GaN are 2.3 eV for holes and 0.1 for electrons, against a measured 1.2 and 2.8 (Supardan and colleagues, 2019)."], "quench_ps": 13.8, "partly_crystallised": false, "density_g_cm3": 5.912, "optical_permittivity_zz": 3.563, "gap_ev": {"r2scan": 3.377, "hse06": 4.218, "dielectric_dependent_pbe0": 5.196, "dielectric_dependent_pbe0_with_vibrations": 4.947}, "cations": {"Al": {"anions_around": 4.087, "median_bond_angstrom": 1.803}, "Dy": {"anions_around": 6.435, "median_bond_angstrom": 2.322}}, "largest_force_left_ev_angstrom": 0.015, "structure_from_learned_potential": {"lattice_angstrom": [[11.475, 0.0, 0.0], [0.0, 11.475, 0.0], [0.0, 0.0, 11.475]], "sites_fractional": [["Al", 0.911, 0.6591, 0.5552], ["O", 0.5982, 0.6425, 0.7596], ["O", 0.9515, 0.4626, 0.1587], ["Dy", 0.2971, 0.1253, 0.8893], ["Dy", 0.0435, 0.2119, 0.7212], ["O", 0.3639, 0.5042, 0.1515], ["N", 0.8597, 0.523, 0.4668], ["Dy", 0.6574, 0.8042, 0.6376], ["Dy", 0.1275, 0.4876, 0.5207], ["O", 0.9997, 0.3899, 0.6522], ["O", 0.462, 0.1581, 0.7739], ["O", 0.2381, 0.2733, 0.7348], ["N", 0.1108, 0.8492, 0.2312], ["Dy", 0.1469, 0.9153, 0.6721], ["O", 0.6309, 0.7704, 0.4521], ["Al", 0.2485, 0.6349, 0.7401], ["Dy", 0.7417, 0.1042, 0.696], ["Dy", 0.7968, 0.8581, 0.3736], ["O", 0.4723, 0.0481, 0.3764], ["O", 0.3688, 0.6024, 0.8361], ["N", 0.4931, 0.3897, 0.7801], ["O", 0.1518, 0.289, 0.4921], ["N", 0.2685, 0.7972, 0.0376], ["Dy", 0.6686, 0.3342, 0.2071], ["Al", 0.1357, 0.7386, 0.9645], ["O", 0.7297, 0.0342, 0.3265], ["Al", 0.3959, 0.3534, 0.1328], ["O", 0.7624, 0.6853, 0.2793], ["N", 0.4139, 0.2259, 0.542], ["O", 0.6282, 0.178, 0.1098], ["N", 0.9515, 0.7562, 0.4331], ["Dy", 0.5584, 0.2521, 0.934], ["Al", 0.2994, 0.7442, 0.5033], ["Al", 0.9683, 0.5479, 0.0313], ["Dy", 0.8989, 0.9504, 0.8848], ["Al", 0.2607, 0.2265, 0.5831], ["Al", 0.4803, 0.204, 0.3985], ["O", 0.6104, 0.9277, 0.11], ["O", 0.9717, 0.0137, 0.6978], ["Dy", 0.7758, 0.0613, 0.1436], ["O", 0.5941, 0.6044, 0.9962], ["Al", 0.9146, 0.026, 0.5421], ["O", 0.5034, 0.709, 0.1722], ["O", 0.5998, 0.5042, 0.2556], ["Dy", 0.4766, 0.8501, 0.359], ["Al", 0.2309, 0.9128, 0.1449], ["O", 0.1071, 0.6136, 0.0492], ["O", 0.3414, 0.2912, 0.001], ["O", 0.1768, 0.5032, 0.7678], ["Al", 0.0824, 0.1259, 0.0495], ["Al", 0.9231, 0.3133, 0.1439], ["O", 0.4119, 0.8438, 0.5487], ["Al", 0.5046, 0.6592, 0.8813], ["O", 0.0565, 0.2355, 0.1513], ["N", 0.8447, 0.2382, 0.2631], ["Al", 0.601, 0.4883, 0.7223], ["O", 0.865, 0.2501, 0.7781], ["O", 0.095, 0.1482, 0.8973], ["O", 0.1757, 0.8342, 0.5051], ["O", 0.8503, 0.6455, 0.0381], ["Dy", 0.3189, 0.4133, 0.8511], ["Al", 0.068, 0.8608, 0.3922], ["O", 0.5357, 0.3915, 0.0701], ["Dy", 0.6676, 0.5789, 0.4147], ["N", 0.944, 0.493, 0.883], ["Dy", 0.7858, 0.6339, 0.8541], ["O", 0.8454, 0.8764, 0.178], ["Dy", 0.9356, 0.5984, 0.3061], ["Al", 0.4994, 0.2725, 0.6711], ["N", 0.8621, 0.1813, 0.5211], ["Dy", 0.7086, 0.7483, 0.1089], ["O", 0.7484, 0.0688, 0.8929], ["O", 0.6285, 0.2521, 0.3824], ["O", 0.4604, 0.082, 0.9829], ["Al", 0.9898, 0.8845, 0.1303], ["O", 0.7528, 0.8264, 0.8973], ["Al", 0.4311, 0.8092, 0.0806], ["Al", 0.3178, 0.8316, 0.8796], ["O", 0.7848, 0.9446, 0.5667], ["Al", 0.8434, 0.3657, 0.8785], ["N", 0.0083, 0.0076, 0.4182], ["Al", 0.0265, 0.5051, 0.7514], ["O", 0.6488, 0.2487, 0.6455], ["O", 0.3096, 0.959, 0.7904], ["O", 0.8198, 0.3155, 0.0237], ["O", 0.2753, 0.6207, 0.589], ["Dy", 0.4211, 0.0233, 0.6274], ["O", 0.0309, 0.6143, 0.6408], ["O", 0.2142, 0.0507, 0.0778], ["Dy", 0.8051, 0.3708, 0.5965], ["O", 0.7348, 0.4461, 0.7944], ["O", 0.635, 0.4825, 0.5749], ["O", 0.3811, 0.9117, 0.1927], ["N", 0.1855, 0.7628, 0.8092], ["Dy", 0.4789, 0.0769, 0.1713], ["O", 0.0155, 0.8317, 0.9853], ["N", 0.4702, 0.8069, 0.9226], ["Al", 0.762, 0.1716, 0.3887], ["O", 0.8142, 0.7012, 0.6693], ["O", 0.5911, 0.9672, 0.7093], ["Al", 0.5194, 0.5515, 0.1305], ["O", 0.3382, 0.7182, 0.3589], ["O", 0.4271, 0.2574, 0.2521], ["O", 0.2208, 0.0796, 0.6146], ["Dy", 0.2338, 0.6375, 0.2153], ["O", 0.1259, 0.5541, 0.3449], ["Dy", 0.0218, 0.1925, 0.369], ["Dy", 0.5916, 0.9565, 0.9082], ["O", 0.96, 0.0306, 0.0647]]}, "structure_after_r2scan": {"lattice_angstrom": [[11.77, -0.148, -0.359], [-0.148, 11.765, 0.383], [-0.359, 0.383, 10.86]], "sites_fractional": [["Al", 0.9095, 0.6561, 0.5478], ["O", 0.5898, 0.631, 0.7622], ["O", 0.958, 0.4551, 0.1603], ["Dy", 0.2918, 0.1282, 0.9065], ["Dy", 0.0382, 0.2225, 0.7349], ["O", 0.3662, 0.4901, 0.1631], ["N", 0.86, 0.5271, 0.4493], ["Dy", 0.6662, 0.8046, 0.6621], ["Dy", 0.1163, 0.4906, 0.5116], ["O", 0.9963, 0.3915, 0.6504], ["O", 0.5264, 0.153, 0.7714], ["O", 0.2425, 0.2513, 0.7264], ["N", 0.1068, 0.8781, 0.2337], ["Dy", 0.1478, 0.9301, 0.6562], ["O", 0.6434, 0.7838, 0.4578], ["Al", 0.2336, 0.6338, 0.7547], ["Dy", 0.7167, 0.1186, 0.6997], ["Dy", 0.7954, 0.8618, 0.3506], ["O", 0.4852, 0.0411, 0.4029], ["O", 0.3645, 0.5934, 0.8426], ["N", 0.4803, 0.3845, 0.7517], ["O", 0.1401, 0.2914, 0.4926], ["N", 0.2684, 0.8075, 0.0447], ["Dy", 0.6865, 0.3474, 0.2077], ["Al", 0.1334, 0.7532, 0.9625], ["O", 0.7229, 0.0362, 0.2962], ["Al", 0.4018, 0.3488, 0.1327], ["O", 0.7526, 0.7006, 0.2667], ["N", 0.4094, 0.2272, 0.5301], ["O", 0.6461, 0.1953, 0.0982], ["N", 0.9428, 0.7559, 0.4175], ["Dy", 0.5479, 0.2718, 0.9336], ["Al", 0.2871, 0.7362, 0.51], ["Al", 0.9717, 0.5473, 0.0278], ["Dy", 0.879, 0.9321, 0.8608], ["Al", 0.2599, 0.2201, 0.5683], ["Al", 0.4827, 0.1992, 0.3946], ["O", 0.5859, 0.9062, 0.1053], ["O", 0.0044, 0.0319, 0.7217], ["Dy", 0.7996, 0.0929, 0.1055], ["O", 0.5876, 0.6127, 0.0105], ["Al", 0.9111, 0.0227, 0.5787], ["O", 0.4798, 0.6986, 0.1869], ["O", 0.6073, 0.4989, 0.2735], ["Dy", 0.4724, 0.8327, 0.3705], ["Al", 0.2373, 0.9186, 0.1536], ["O", 0.1032, 0.6224, 0.045], ["O", 0.3563, 0.2975, 0.9858], ["O", 0.1612, 0.5047, 0.7999], ["Al", 0.0891, 0.1375, 0.0592], ["Al", 0.9432, 0.3093, 0.1601], ["O", 0.4017, 0.8331, 0.5537], ["Al", 0.4957, 0.6615, 0.8807], ["O", 0.0647, 0.2205, 0.1831], ["N", 0.8562, 0.2399, 0.277], ["Al", 0.5974, 0.4807, 0.7292], ["O", 0.8496, 0.2588, 0.7707], ["O", 0.1124, 0.2094, 0.9179], ["O", 0.1713, 0.8246, 0.506], ["O", 0.8555, 0.6386, 0.0478], ["Dy", 0.3144, 0.4068, 0.8233], ["Al", 0.0594, 0.8605, 0.3946], ["O", 0.537, 0.3988, 0.081], ["Dy", 0.6778, 0.5941, 0.4211], ["N", 0.9266, 0.4883, 0.8791], ["Dy", 0.7753, 0.614, 0.8567], ["O", 0.8451, 0.892, 0.1476], ["Dy", 0.9287, 0.615, 0.2807], ["Al", 0.5083, 0.271, 0.6538], ["N", 0.8492, 0.1624, 0.532], ["Dy", 0.7044, 0.7581, 0.0814], ["O", 0.7441, 0.0477, 0.9056], ["O", 0.63, 0.2328, 0.3603], ["O", 0.46, 0.0934, 0.9961], ["Al", 0.9921, 0.9017, 0.1158], ["O", 0.7396, 0.8022, 0.8747], ["Al", 0.44, 0.82, 0.0881], ["Al", 0.3148, 0.8394, 0.8771], ["O", 0.8061, 0.9425, 0.6575], ["Al", 0.8358, 0.3562, 0.8846], ["N", 0.9967, 0.9884, 0.4558], ["Al", 0.018, 0.5025, 0.7531], ["O", 0.6468, 0.2656, 0.6055], ["O", 0.3106, 0.9764, 0.7929], ["O", 0.8565, 0.279, 0.0271], ["O", 0.2598, 0.6088, 0.5983], ["Dy", 0.4203, 0.0177, 0.5974], ["O", 0.0309, 0.6099, 0.6347], ["O", 0.2125, 0.0539, 0.0738], ["Dy", 0.8086, 0.3641, 0.5735], ["O", 0.6991, 0.4222, 0.8558], ["O", 0.6689, 0.4898, 0.5949], ["O", 0.3886, 0.9212, 0.2019], ["N", 0.1877, 0.7691, 0.8029], ["Dy", 0.5277, 0.0683, 0.1919], ["O", 0.0133, 0.8377, 0.9737], ["N", 0.4645, 0.8078, 0.9147], ["Al", 0.7631, 0.1575, 0.3814], ["O", 0.8153, 0.6862, 0.6643], ["O", 0.5844, 0.9638, 0.6921], ["Al", 0.5152, 0.5516, 0.1462], ["O", 0.3305, 0.71, 0.3654], ["O", 0.4234, 0.2342, 0.2422], ["O", 0.233, 0.0724, 0.5649], ["Dy", 0.2488, 0.628, 0.2066], ["O", 0.1178, 0.5697, 0.3317], ["Dy", 0.0252, 0.1715, 0.3861], ["Dy", 0.561, 0.9792, 0.8938], ["O", 0.9716, 0.0431, 0.0407]]}, "run_times": ["r²SCAN and HSE06 on the channel's crystal in our DFT code (8 atoms): 8 s on 16 vCPUs (Intel Xeon).", "melt, quench and vibrations of the glass with PET-MAD, 6 runs (109 atoms): 1,668 to 1,944 s each on 4 vCPUs (AMD EPYC).", "r²SCAN relaxation of the glass in our DFT code, 6 runs (109 atoms): 128 to 731 s each on 16 vCPUs (AMD EPYC, Intel Xeon).", "levels of the glass in our DFT code, once with HSE06 and twice with dielectric-dependent PBE0, 6 runs (109 atoms): 187 to 543 s each on 16 vCPUs (AMD EPYC, Intel Xeon).", "melt and quench of the insulator on the channel with PET-MAD, 10 runs (283 atoms): 1,103 to 1,355 s each on 16 vCPUs (AMD EPYC).", "r²SCAN relaxation of the stack in our DFT code, 10 runs (379 atoms): 196 to 485 s each on 16 vCPUs (AMD EPYC, Intel Xeon)."]}